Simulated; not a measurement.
{"formula": "Hg2CdZnS4", "space_group": "I-42m", "property": "large polarons", "method": {"name": "r²SCAN, by Fröhlich's model and Feynman's solution of it, from the band masses, the Born charges and the vibrations at Γ", "program": "dft", "known_error": "In our tests on six simple semiconductors and halides, the electrons' coupling lay within 20% of the value that follows from measurements in five (listed by Devreese, arXiv:cond-mat/0004497) and was half of it in CuCl (whose measured phonon we took from memory), and holes, edges of d or f bands and compounds of Pb, Bi or Po weren't tested."}, "notes": ["Spin–orbit coupling is left out. Where an edge is made of the levels of Hg, other than s levels, it can change that carrier's mass severalfold, and the other values change with the mass.", "Masses are in electron masses, at the polar phonons' energy from each band edge, and α is the Fröhlich coupling. The model leaves out short-range forces, which can trap a carrier whatever its α."], "caution": "Some of these results are doubtful; see the notes after them.", "structure": {"cell": {"a": 5.783, "c": 11.514}, "sites": [["Hg", "4d", 0, 0.5, 0.25], ["Cd", "2a", 0, 0, 0], ["Zn", "2b", 0, 0, 0.5], ["S", "8i", 0.2349, 0.2349, 0.3835]], "relaxed_in": "r²SCAN", "starting_structure": "a calculated one from the Alexandria database"}, "values": {"electron_frohlich_coupling": null, "electron_polaron_binding_meV": null, "electron_polaron_mass_m_e": null, "hole_frohlich_coupling": null, "hole_polaron_binding_meV": null, "hole_polaron_mass_m_e": null, "mean_longitudinal_polar_phonon_meV": null}, "ground_state": {"method": "r²SCAN", "program": "dft", "energy_above_hull_meV_per_atom": 24, "magnetic_order": "none"}, "notes_on_the_results": {"notes": ["A polar vibration is so soft that the coupling depends on small errors in the forces. The lowest polar one lies at 36 cm⁻¹, and its kinetic energy is 38% Cd, 37% Hg, 13% S and 12% Zn. Adding (2.5 meV)² to the square of each vibration's energy changes the coupling by more than our limit of 8%.", "ε∞ is 7.25 and ε₀ is 15.3, and 1/ε∞ − 1/ε₀, as a mean over directions, is 0.0722. The longitudinal polar modes that screen most lie between 5 and 37 meV. One mean stands for them only roughly. Of all this, only ε∞ counts as a value.", "Electrons, at Γ: the conductivity mass is 0.094, and α uses ⟨√m⟩² = 0.094. Summed over the polar modes, α is 0.56, and with a mean phonon of 24 meV the length √(ħ/2mω) is 41.0 Å. The polaron is bound by 13.6 meV, and its mass is 0.10. None of these numbers for the electrons counts as a value, since they rest on that soft vibration.", "Holes, at Γ: the conductivity mass is 0.57, and α uses ⟨√m⟩² = 0.52, over 2 bands. Summed over the polar modes, α is 1.32, and with a mean phonon of 24 meV the length √(ħ/2mω) is 17.4 Å. The polaron is bound by 32.4 meV, and its mass is 0.76. With the band's anisotropy, the coupling is taken to add to the polaron's mass as α = 1.58 would in a round band. By direction and band, the masses run from about 0.084 to 2.6 or more, so one mass stands for them only roughly. None of these numbers for the holes counts as a value, since they rest on that soft vibration.", "With so narrow a calculated gap, ε∞ and a light band's mass can be far off, and the polarons' values with them.", "The remaining notes are on the crystal's structure and ground state.", "Without spin–orbit coupling, a narrow gap in r²SCAN of a compound of Sb, Te, Hg or Tl can be too wide as well as too narrow."]}, "run_times": {"this_property": ["r²SCAN DFPT Γ-point phonons, permittivity and Born charges with their ground state (8 atoms, 200 k-points, further k-points of its own for the field's response): 52 s on 16 vCPUs (AMD EPYC).", "r²SCAN single point with band energies (8 atoms, 147 k-points, bands at 49 k-points): 20 s on 4 vCPUs (AMD EPYC).", "Together these used 15 vCPU-minutes."]}}